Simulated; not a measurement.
{"formula": "CuAuGa2Se4", "space_group": "I-4", "property": "band gap", "method": {"name": "HSE06, without phonons or spin–orbit coupling, but for the values that name the coupling", "program": "dft", "known_error": "In our tests on 80 compounds of Cu or Ag, HSE06 missed the measured gap by 0.35 eV on average, and was usually too narrow."}, "notes": ["The change that spin–orbit coupling makes to the gap is from HSE06 made self-consistent with it.", "The remaining notes are on the crystal's structure and ground state.", "The ground state's two gaps alone don't show whether spin–orbit coupling has inverted the bands."], "structure": {"cell": {"a": 5.749, "c": 11.203}, "sites": [["Cu", "2a", 0, 0, 0], ["Au", "2c", 0, 0.5, 0.25], ["Ga", "2b", 0, 0, 0.5], ["Ga", "2d", 0, 0.5, 0.75], ["Se", "8g", 0.2363, 0.2606, 0.8811]], "relaxed_in": "r²SCAN", "starting_structure": "a calculated one from the Open Quantum Materials Database"}, "values": {"band_gap_eV": 0.86, "gap_type": "direct", "valence_top_at": "Γ", "conduction_bottom_at": "Γ", "least_direct_gap_eV": 0.86, "band_gap_with_spin_orbit_eV": 0.79, "least_direct_gap_with_spin_orbit_eV": 0.79}, "ground_state": {"method": "r²SCAN", "program": "dft", "energy_above_hull_meV_per_atom": 50, "band_gap_eV": 0.16, "band_gap_with_spin_orbit_eV": 0.13, "magnetic_order": "none"}, "run_times": {"this_property": ["HSE06 single point with band energies, 2 runs (8 atoms, 75 k-points): 36 s (bands at 3 k-points) and 37 s (bands at 2 k-points) on 16 vCPUs (AMD EPYC).", "HSE06 single point (8 atoms, 75 k-points): 52 s on 16 vCPUs (AMD EPYC).", "HSE06+SOC single point (8 atoms, 75 k-points): 2.3 min on 16 vCPUs (AMD EPYC).", "HSE06+SOC single point with band energies (8 atoms, 75 k-points, bands at 3 k-points): 3.8 min on 32 vCPUs (AMD EPYC).", "Together these used 3.2 vCPU-hours."]}}